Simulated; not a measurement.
{"formula": "Mn3Pd20P6", "space_group": "Fm-3m", "property": "electric field gradients and quadrupole couplings", "method": {"name": "r²SCAN", "program": "dft", "known_error": "In our tests on 74 crystals, none a known magnet or with a U, 83 quadrupole couplings lay typically 10% from the measured ones, but small ones can be far off, and in four salts with nearly degenerate d orbitals Fe's Mössbauer splittings were mostly 1.6 to 3 times too large."}, "notes": ["The gradients are for atoms at rest. Vzz is the tensor's principal value of largest size. A site's number counts its element's sites in the structure's order.", "The remaining notes are on the crystal's structure and ground state.", "r²SCAN can give a metal moments that are too large, or that the real one lacks, and can choose the wrong order."], "caution": "Some of these results are doubtful; see the notes after them.", "structure": {"cell": {"a": 11.998}, "sites": [["Mn", "4a", 0, 0, 0], ["Mn", "8c", 0.25, 0.25, 0.25], ["Pd", "32f", 0.3819, 0.3819, 0.3819], ["Pd", "48h", 0, 0.1713, 0.1713], ["P", "24e", 0.2649, 0, 0]], "relaxed_in": "r²SCAN", "starting_structure": "a calculated one from the Materials Project"}, "values": {"sites": {"Mn1": {"Vzz_1e21_V_per_m2": 0.0}, "Mn2": {"Vzz_1e21_V_per_m2": 0.0}, "Pd1": {"Vzz_1e21_V_per_m2": null}, "Pd2": {"Vzz_1e21_V_per_m2": null}, "P": {"Vzz_1e21_V_per_m2": 1.8, "asymmetry": 0.01, "Vzz_axis": "along ⟨100⟩"}}}, "ground_state": {"method": "r²SCAN", "program": "dft", "energy_above_hull_meV_per_atom": 2, "magnetic_order": "ferrimagnetic", "kind_of_order_is_decided_in_this_method": false}, "notes_on_the_results": {"notes": ["In 10²¹ V/m², Vzz comes out as +0.48 (asymmetry 0.00) at Pd1 and +4.94 (asymmetry 0.50) at Pd2. That isn't given as a value, since it's what is left of large parts that cancel, on which our codes have disagreed.", "Among the atoms of P, Vzz lies along 3 different directions.", "By Löwdin's projections, P's p orbital along the axis of Vzz holds 1.19 electrons, and the two across it 1.21 each on average. These counts move charge from anions to cations, so they compare only between sites with like neighbours, and to about 0.03 electron. In our tests an imbalance of under 0.2 electron followed the gradient poorly.", "The gradients are those of the magnetic state, whose order, uneven filling of the orbitals or slight distortion can give a site a gradient or an asymmetry that the structure's symmetry forbids. Where it makes a site's atoms differ, the largest is given. Vzz runs from +0.42 to +0.48 at Pd1.", "The remaining notes are on the crystal's structure and ground state.", "The magnetic order is undecided, since the lowest states are too close to rank with confidence."]}, "run_times": {"this_property": ["r²SCAN single point with electric field gradients, 2 runs (29 atoms, spin-polarised): 63 s (5×5×5 k-mesh) and 1.7 min (6×6×6 k-mesh) on 16 vCPUs (AMD EPYC).", "r²SCAN single point (29 atoms, 6×6×6 k-mesh, spin-polarised): 1.7 min on 16 vCPUs (AMD EPYC).", "Together these used 71 vCPU-minutes."]}}